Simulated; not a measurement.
{"formula": "Zr2AuAl2", "space_group": "C2/m", "property": "electric field gradients and quadrupole couplings", "method": {"name": "r²SCAN", "program": "dft", "known_error": "These runs use's own PAW data, which differ from the ground state's."}, "notes": ["The gradients are for atoms at rest. Vzz is the tensor's principal value of largest size. A coupling is the size of eQVzz/h, for the isotope's tabulated quadrupole moment Q (Stone, IAEA, INDC(NDS)-0833, 2021). A site's number counts its element's sites in the structure's order.", "Spin–orbit coupling is left out, which can move the gradients at and beside Au. In our tests it moved some heavy elements' by next to nothing, and Bi's in Bi₂Se₃ by over half."], "caution": "Some of these results are doubtful; see the notes after them.", "structure": {"cell": {"a": 10.306, "b": 4.2, "c": 9.914, "beta": 116.74}, "sites": [["Zr", "4i", 0.0067, 0, 0.1823], ["Zr", "4i", 0.1796, 0, 0.5973], ["Au", "4i", 0.2832, 0, 0.1613], ["Al", "4i", 0.359, 0, 0.9401], ["Al", "4i", 0.4676, 0, 0.6133]], "relaxed_in": "r²SCAN", "starting_structure": "a calculated one from the Alexandria database"}, "values": {"sites": {"Zr1": {"Vzz_1e21_V_per_m2": -4.98, "asymmetry": 0.14, "isotope": "91Zr", "quadrupole_coupling_size_MHz": 21.2, "highest_NQR_line_MHz": 6.34}, "Zr2": {"Vzz_1e21_V_per_m2": 5.51, "asymmetry": 0.47, "isotope": "91Zr", "quadrupole_coupling_size_MHz": 23.5, "highest_NQR_line_MHz": 6.76}, "Au": {"Vzz_1e21_V_per_m2": 17.6, "asymmetry": 0.29, "Vzz_axis": "at 74° to its shortest bond (to Al)", "isotope": "197Au", "quadrupole_coupling_size_MHz": 233, "highest_NQR_line_MHz": 118}, "Al1": {"Vzz_1e21_V_per_m2": 1.56, "asymmetry": 0.57, "isotope": "27Al", "quadrupole_coupling_size_MHz": 5.54, "highest_NQR_line_MHz": 1.57}, "Al2": {"Vzz_1e21_V_per_m2": -0.94, "asymmetry": 0.92, "isotope": "27Al", "quadrupole_coupling_size_MHz": 3.33, "highest_NQR_line_MHz": 0.894}}}, "ground_state": {"method": "r²SCAN", "program": "dft", "energy_above_hull_meV_per_atom": 33, "magnetic_order": "none"}, "notes_on_the_results": {"notes": ["By Löwdin's projections in the DFT code, Au's d orbitals hold 9.50 electrons, and dxy + dx²−y² − (dxz + dyz)/2 − dz² is −0.03, with z along the axis of Vzz. These counts move charge from anions to cations, so they compare only between sites with like neighbours, and to about 0.03 electron. A positive imbalance makes Vzz more positive, but uneven p orbitals, which aren't counted, often outweigh it.", "The gradient at Au is less sure than the known error says. Those of linear gold(I) were 11 to 38% too small, and those of square-planar gold(III) up to 1.9 mm/s off, most of all where the measured one is near zero.", "At Zr1, Zr2, Al1 and Al2, a coarser mesh of k-points may change the gradient by up to a quarter, or by 0.04 × 10²¹ V/m² where it is small.", "Where the asymmetry is near 1, Vzz's sign and axis say little.", "The remaining notes are on the crystal's structure and ground state.", "Another structure of this formula, one from OQMD in space group P4/mbm, lies 26 meV per atom below the crystal."]}, "run_times": {"this_property": ["r²SCAN single point with electric field gradients (10 atoms, 2,304 k-points): 39 s on 16 vCPUs (Intel Xeon).", "r²SCAN single point with electric field gradients on a coarser k-mesh as a check (10 atoms, 960 k-points): 76 s on 4 vCPUs (Intel Xeon).", "r²SCAN single point (10 atoms, 480 k-points): 15 s on 16 vCPUs (Intel Xeon).", "Together these used 19 vCPU-minutes."]}}